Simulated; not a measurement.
{"formula": "NbReSi", "space_group": "Ima2", "property": "surface energy and work function", "of": {"face": "(1 0 1)", "terminations": ["ReSi, with NbRe at 0.46 Å beneath it as cut", "2 Si, with 2 Nb at 0.22 Å beneath it as cut"]}, "method": {"name": "r²SCAN on a slab", "program": "dft", "known_error": "In our r²SCAN tests, work functions were 0.2 eV too low on average and up to 0.7 (37 faces of 16 crystals), and five elements' mean surface energies within 21% of measurement; compounds' are untested."}, "notes": ["The surface stress is rough: in our test on one face of a metal, it went from 0.8 to 1.9 N/m with the mesh and the thickness.", "The cut breaks 16.1 Nb–Re (2.78 to 3.15 Å), 12.5 Nb–Si (2.63 to 2.69 Å), 10.7 Nb–Nb (3.45 to 3.52 Å), 9.0 Re–Si (2.42 to 2.54 Å) and 5.4 Re–Re (2.93 to 3.01 Å) bonds per nm², for the two new faces together.", "The slab's two sides differ, so its energy and stress are their means, and any pair of numbers is in the order of the terminations.", "The slab is bare and stoichiometric. A learned potential (PET-OMat) chose its cut and starting positions, from which r²SCAN relaxed it, with its middle held. A reconstruction may have been missed, and no other thickness was tried.", "The values leave out spin–orbit coupling."], "values": {"mean_surface_energy_J_per_m2": 2.26, "work_function_eV": [4.72, 4.49], "mean_tensile_surface_stress_averaged_over_directions_N_per_m": 2.0, "outer_atoms_move_out_from_slab_middle_A": [{"Si": 0.07, "Re": -0.32}, {"Si": -0.03}]}, "structure": {"cell": {"a": 6.95, "b": 11.57, "c": 6.702}, "sites": [["Nb", "4b", 0.25, 0.0029, 0], ["Nb", "4b", 0.25, 0.2123, 0.3804], ["Nb", "4b", 0.25, 0.6962, 0.8841], ["Re", "4a", 0, 0, 0.338], ["Re", "8c", 0.0333, 0.6265, 0.2153], ["Si", "4b", 0.25, 0.0245, 0.5999], ["Si", "8c", 0.0034, 0.6678, 0.5866]], "relaxed_in": "r²SCAN", "starting_structure": "a calculated one from the Materials Project", "slab": {"atoms": 54, "thickness_A": 14.5, "surface_cell": {"a": 7.53, "b": 7.53, "gamma": 100.3}}}, "ground_state": {"method": "r²SCAN", "program": "dft", "energy_above_hull_meV_per_atom": 0, "magnetic_order": "none"}, "run_times": {"this_property": ["The learned potential PET-OMat, first guess at the structure, which DFT may not use (18 atoms): 11 s on 4 vCPUs (Intel Xeon).", "The learned potential PET-OMat, screening and relaxations of candidate slabs, 3 runs (at most 112 atoms): from 74 s (1 face) to 5.3 min (13 faces) on 16 vCPUs, summing to 7.9 min.", "r²SCAN relaxation in a fixed cell (54 atoms, 25 k-points, cell with vacuum, 6 steps): 7 s on one H100 GPU.", "r²SCAN relaxation in a fixed cell, 3 runs (cell with vacuum): from 67 s (36 atoms, 30 k-points, 6 steps) to 3.2 min (72 atoms, 15 k-points, 7 steps) on 16 vCPUs (AMD EPYC), summing to 5.7 min.", "r²SCAN single point (54 atoms, 64 k-points, cell with vacuum): 7 s on one H100 GPU.", "r²SCAN single point, 2 runs (18 atoms): 2.2 min (896 k-points) and 6.5 min (792 k-points) on 4 vCPUs (Intel Xeon).", "r²SCAN single point, 5 runs: from 42 s (36 atoms, 64 k-points, cell with vacuum) to 3.3 min (72 atoms, 40 k-points, cell with vacuum) on 16 vCPUs (AMD EPYC), summing to 9.8 min.", "Together these used 6.8 vCPU-hours and 14 s of an H100.", "These runs were for 4 cuts of its faces together."]}}